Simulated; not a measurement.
{"property": "XPS core-level shifts at a defect", "host": "zinc-blende GaP", "formula": "GaP", "space_group": "F-43m", "defect": "N on a site of P next to O on a site of P", "symbol": "N_P–O_P(+1)", "charge": 1, "series": ["Core-level shifts of N in zinc-blende GaP", "Core-level shifts of O in zinc-blende GaP", "Core-level shifts of the host's atoms around a guest on a site of P next to O on a site of P in zinc-blende GaP"], "method": "Every value is calculated by DFT, and not measured, in the plane-wave PAW program VASP 6.6.1. The cell has 216 sites, on a lattice from r²SCAN in our DFT code, with one mean-value k-point, a cutoff of 410 eV, a finer grid for the density than usual and the PAW files Ga_GW, N, O and P_GW. The Ga that gets a hole has Ga_d_GW instead, whose d shell is in the valence, both with the hole and without, but not in the relaxation or the table of atoms. The start is the lowest state of this charge in an earlier search of many sites, shapes and spins, in r²SCAN and HSE06. Its relaxation is in the meta-GGA r²SCAN, as a closed shell. That state's bonds, charges and core levels are used to choose at most three atoms, within 5.5 Å of the defect. On that structure, r²SCAN, the screened hybrid HSE06 and the GGA PBEsol give each one's binding energy as the difference of two total energies (ΔSCF), without and with a whole core hole. Its electron leaves the cell, the valence electrons relax, and the atoms and the other core electrons are held. The hole has no spin, and there is no spin–orbit coupling. Such an energy holds a constant of the PAW file, so only its shift is given, from a reference in the same supercell. Our own code aligns each cell with the perfect one by its far atoms' core levels, and takes out the potential of a charged defect's images, as Kumagai and Oba's point charges (Phys. Rev. B 89, 195205) in the crystal's calculated static permittivity. Bader charges are from critic2, with the smooth valence density summed in the whole density's basins, so they can differ from all-electron ones. The warm-ups start from neutral atoms' density, which in a charged cell draws a harmless warning from VASP's mixer (BRMIX).", "definitions": "A positive shift is to a higher binding energy. It's that between two peaks of one sample, with one Fermi level, in the limit of few defects. A defect that moves the Fermi level also moves all the peaks together, which isn't counted. A charged defect's own potential is counted, with no screening by free carriers or by a nearby defect of the other sign. The initial-state part is from the Kohn–Sham core level in the ground state, and the screening part is the rest, which is negative where the electrons screen the hole better than at the reference. The final state is the one that an SCF with a closed shell reached, and there are no satellites, widths or intensities. Few atoms lie beside a dilute defect, so a shift doesn't show that its peak could be seen. A small v is a vacancy.", "lab_check": "This method missed its lab check, whose mark was a mean miss of 25%. On 36 shifts of a host's atom with one or two known bonds changed, r²SCAN's mean miss was 0.63 eV, or 56% of the measured shifts' mean size (59% in HSE06 and 52% in PBEsol). Of the 34 that were measured at 0.3 eV or more, it gave 33 the right sign and 1 almost no shift, but it gave the smaller shift of Si–H in silicon the wrong sign. All are lines of O, C, Si, Ge or As, so no metal's line was checked, and none was measured at a lone defect in a bulk crystal. They are of the same bond at a surface, at an interface or in a film, where its strain, screening and charge differ. Our shift was too large in 13 of the 14 where our defect was charged (mostly O–H), and too small in 15 of the 22 where it was neutral. On 6 shifts between two forms of a guest, mostly in heavily doped or implanted samples, r²SCAN's mean miss was 2.55 eV (89%), with every sign right. Most of that miss is from two shifts in SiO₂ between forms of opposite charge, which it made about 2.5 times too large.", "known_error": "In our tests in r²SCAN, a cell about twice as large moved 35 shifts at 16 charged defects by a mean 0.02 eV (1.5% of their mean size) and at most 0.08, and 12 shifts at 6 neutral ones by a mean 0.04 eV (6%) and at most 0.15, at a deep defect in silicon. A cutoff of 600 eV with harder PAW files for the light elements moved 20 shifts by a mean 0.01 eV (0.7%). Like atoms' core levels in the perfect cells differ by up to 0.04 eV, and mostly by under 0.01, so a shift of under 0.1 eV means little. Searching 61 defects again, with three times the random moves, found a lower state at 7 of their 183 stable charges (4%).", "notes": ["With one k-point, atoms that should be alike beside a deep defect in silicon can differ in their places and shifts, and the most shifted of them is the one given. This host has shown the same error."], "lines": [{"line": "N 1s", "atom": "N1", "which": "the defect's own N", "neighbours_in_r²SCAN": "4 Ga at 1.96 to 2.09 Å", "Bader_charge_in_r²SCAN_e": -1.36, "against": "the line of N_P(0) in the same crystal", "shift_eV": {"r²SCAN": 0.43, "HSE06": 0.45, "PBEsol": 0.4}, "agreement_between_methods": "The three methods agree on the sign. They span 0.05 eV, or 12% of their mean size.", "parts_in_r²SCAN_eV": {"initial_state": 0.43, "screening": 0.0}, "alignment_and_images_included_in_r²SCAN_eV": 0.17, "reference_sites_in_r²SCAN": [{"neighbours": "4 Ga at 2.05 to 2.06 Å", "Bader_charge_e": -1.36}]}, {"line": "O 1s", "atom": "O2", "which": "the defect's own O", "neighbours_in_r²SCAN": "3 Ga at 2.01 Å", "Bader_charge_in_r²SCAN_e": -1.18, "against": "the line of O_P(+1) in the same crystal", "shift_eV": {"r²SCAN": -0.04, "HSE06": -0.04, "PBEsol": -0.03}, "agreement_between_methods": "The three methods agree that it's within 0.1 eV of zero. They span 0.01 eV.", "parts_in_r²SCAN_eV": {"initial_state": -0.1, "screening": 0.06}, "alignment_and_images_included_in_r²SCAN_eV": -0.04, "reference_sites_in_r²SCAN": [{"neighbours": "3 Ga at 2.02 to 2.03 Å", "Bader_charge_e": -1.18}]}, {"line": "Ga 2p", "atom": "Ga3", "which": "the Ga whose bonds the defect changes most, or one of several such, which is on or near a site of its own, 2.0 Å from the nearest part of the defect", "neighbours_in_r²SCAN": "1 N at 1.96 Å and 2 P at 2.34 Å", "Bader_charge_in_r²SCAN_e": 0.98, "against": "the line of Ga in the perfect crystal", "shift_eV": {"r²SCAN": 1.18, "HSE06": 1.29, "PBEsol": 1.06}, "agreement_between_methods": "The three methods agree on the sign. They span 0.23 eV, or 20% of their mean size.", "parts_in_r²SCAN_eV": {"initial_state": 1.06, "screening": 0.12}, "alignment_and_images_included_in_r²SCAN_eV": 0.13, "reference_sites_in_r²SCAN": [{"neighbours": "4 P at 2.36 Å", "Bader_charge_e": 0.8}]}], "structure_in_r²SCAN": {"shape": "One N lies on a 4-fold site of P, with 4 Ga at 1.96 to 2.09 Å. One O lies 0.43 Å from a 4-fold site of P, with 3 Ga at 2.01 Å. Those two atoms are 4.30 Å apart.", "largest_force_eV_per_Å": 0.03, "triplet_above_the_closed_shell_at_this_structure_and_k_point_eV": 1.66, "references": {"N_P(0)": "One N lies on a 4-fold site of P, with 4 Ga at 2.05 to 2.06 Å.", "O_P(+1)": "One O lies 0.39 Å from a 4-fold site of P, with 3 Ga at 2.02 to 2.03 Å."}, "primitive_cell_Å": ["2.7260 -2.7260 0.0000", "-2.7260 0.0000 -2.7260", "2.7260 2.7260 0.0000"], "supercell_matrix": [[-3, -6, -3], [-3, 0, 3], [-3, 0, -3]], "nearest_image_Å": 16.4}, "run_times": ["r²SCAN relaxation in VASP, with core levels and a triplet's single point, 3 runs (216 atoms): 1,412 to 1,892 s each on 16 vCPUs (AMD EPYC).", "r²SCAN relaxation of the perfect cell in VASP, with core levels (216 atoms): 505 s on 16 vCPUs (AMD EPYC).", "r²SCAN single point in VASP, and its Bader charges in critic2, 4 runs (216 atoms): 823 to 1,677 s each on 16 vCPUs (AMD EPYC).", "r²SCAN single points without a core hole and with each, in VASP, from a semilocal warm-up, 6 runs (216 atoms): 841 to 1,741 s each on 16 vCPUs (AMD EPYC, Intel Xeon).", "HSE06 single point without a core hole, in VASP, from a semilocal warm-up, 6 runs (216 atoms): 1,713 to 2,350 s each on 16 vCPUs (AMD EPYC, Intel Xeon).", "HSE06 single point with a core hole, in VASP, from a semilocal warm-up, 7 runs (216 atoms): 1,463 to 2,580 s each on 16 vCPUs (AMD EPYC, Intel Xeon).", "PBEsol single points without a core hole and with each, in VASP, from a semilocal warm-up, 6 runs (216 atoms): 366 to 1,672 s each on 16 vCPUs (AMD EPYC).", "PBEsol single point without a core hole, in VASP, from a semilocal warm-up (216 atoms): 176 s on 16 vCPUs (Intel Xeon)."]}